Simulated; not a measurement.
{"series": "Loss of EtCp from M(EtCp) as a radical, in the gas", "what_changes": "the central atom, M", "about": "These values are gathered from the members' own records, and the series may have further members that aren't given here. A pair of members is compared in the methods that have both. The methods disagree on it if two put it in opposite orders, each by more than any stated margin, and it's otherwise too close to tell if one is within that margin. Signs are counted likewise. A percentage is null where the mean size is within the margin. Agreement between methods doesn't show that they're right.", "quantities": [{"quantity": "the reaction's enthalpy at 298 K, in kJ/mol", "methods_and_checks": [{"for": ["Li(EtCp)", "Ga(EtCp)"], "about": "Single points, in Gaussian bases, on PBE0-D3(BJ) structures, with shared vibrational and spin–orbit terms. CCSD(T) is in a triple-zeta basis, with MP2's correction to quadruple zeta. A member may never have been made. The check that follows covers only the members that are marked as within it. On 36 measured main-group bond enthalpies (nearly all to H, halogens or alkyls, and none of them to Ga or In), ωB97M-V is off by a mean of 10 kJ/mol (3.1%), and passes the marks that were set beforehand."}, {"for": ["Cu(EtCp)", "Ag(EtCp)"], "about": "Single points, in Gaussian bases, on PBE0-D3(BJ) structures, with shared vibrational and spin–orbit terms. CCSD(T) is in a triple-zeta basis, with MP2's correction to quadruple zeta. A member may never have been made. The check that follows covers only the members that are marked as within it. On 30 measured transition metals' bond enthalpies (nearly all to F, Cl or methyl, and none of them to Zr or Hf), ωB97M-V is off by a mean of 18 kJ/mol (4.8%), and passes the marks that were set beforehand."}], "members": [{"member": "Li(EtCp)", "ωB97M-V": 348.8, "PBE0-D3(BJ)": 331.0, "r²SCAN-D4": 324.6, "ωB97M(2)": 345.7, "CCSD(T)": 347.2}, {"member": "Cu(EtCp)", "note": "ωB97M-V's reaction energy is 29 kJ/mol below CCSD(T)'s 256 (both electronic), so the main value is unsure. The DFT code warned of Cu in CCSD(T) (reference not lowest), so that method's value is less sure.", "ωB97M-V": 221.4, "PBE0-D3(BJ)": 197.0, "r²SCAN-D4": 205.3, "ωB97M(2)": 240.6, "CCSD(T)": 250.7}, {"member": "Ag(EtCp)", "ωB97M-V": 139.4, "PBE0-D3(BJ)": 132.0, "r²SCAN-D4": 136.0, "ωB97M(2)": 143.2, "CCSD(T)": 147.5}, {"member": "Ga(EtCp)", "ωB97M-V": 338.6, "PBE0-D3(BJ)": 336.2, "r²SCAN-D4": 334.4, "ωB97M(2)": 354.9, "CCSD(T)": 347.6}], "agreement": {"margin": 4.0, "all methods": {"on_each_member's_sign": {"agree": 4, "disagree": 0}, "on_each_pair's_order": {"agree": 5, "disagree": 1}}, "PBE0-D3(BJ) against ωB97M-V": {"on_each_member's_sign": {"agree": 4, "disagree": 0}, "on_each_pair's_order": {"agree": 5, "disagree": 1}, "mean_difference": -13.0, "mean_absolute_difference_as_percent_of_the_mean_size": 5.0, "mean_absolute_difference_in_changes_between_members_as_percent_of_their_mean_size": 10.2}, "r²SCAN-D4 against ωB97M-V": {"on_each_member's_sign": {"agree": 4, "disagree": 0}, "on_each_pair's_order": {"agree": 5, "disagree": 1}, "mean_difference": -12.0, "mean_absolute_difference_as_percent_of_the_mean_size": 4.6, "mean_absolute_difference_in_changes_between_members_as_percent_of_their_mean_size": 10.0}, "ωB97M(2) against ωB97M-V": {"on_each_member's_sign": {"agree": 4, "disagree": 0}, "on_each_pair's_order": {"agree": 5, "disagree": 1}, "mean_difference": 9.05, "mean_absolute_difference_as_percent_of_the_mean_size": 4.0, "mean_absolute_difference_in_changes_between_members_as_percent_of_their_mean_size": 10.7}, "CCSD(T) against ωB97M-V": {"on_each_member's_sign": {"agree": 4, "disagree": 0}, "on_each_pair's_order": {"agree": 5, "disagree": 0, "too_close_to_tell": 1}, "mean_difference": 11.2, "mean_absolute_difference_as_percent_of_the_mean_size": 4.6, "mean_absolute_difference_in_changes_between_members_as_percent_of_their_mean_size": 12.6}}}]}